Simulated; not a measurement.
{"formula": "Ba2Pd6SiP", "space_group": "R-3m", "property": "relaxed structure and formation energy", "method": {"name": "r²SCAN", "program": "dft", "known_error": "On alloys and other crystals with few anions or none in our tests, it missed measured formation enthalpies by 0.05 eV per atom and volumes by 1.5% on average. Its competing phases and elements may have used one too. Put on one zero, their energies agreed within 0.13 meV per atom in nine of ten, but about one magnetic run in fifty ended in another state."}, "notes": ["A learned potential took the relaxation's first steps, and DFT finished it. No distortion of lower symmetry was looked for, except any that an order of spins or orbitals brings, so the crystal may be unstable against one.", "The hull is built from a list of measured and predicted phases of these elements, in the same method. Most of those were relaxed by a learned potential and then loosely by DFT, which in a few left the potential's cell as it was.", "In our tests the cohesive energies of 22 transition metals missed by 0.4 eV per atom on average, and a compound carries its elements' errors in proportion.", "The states at the Fermi level are averaged over about 0.1 eV.", "Our list of phases has no other structure of this formula, so none was compared."], "structure": {"cell": {"a": 6.565, "c": 16.536}, "sites": [["Ba", "6c", 0, 0, 0.2857], ["Pd", "18h", 0.1398, 0.8602, 0.1117], ["Si", "3a", 0, 0, 0], ["P", "3b", 0, 0, 0.5]], "relaxed_in": "r²SCAN", "before_relaxation": {"source": "a calculated one from the Alexandria database", "space_group": "R-3m", "cell": {"a": 6.61, "c": 16.704}, "sites": [["Ba", "6c", 0, 0, 0.2852], ["Pd", "18h", 0.1406, 0.8594, 0.1111], ["Si", "3a", 0, 0, 0], ["P", "3b", 0, 0, 0.5]]}}, "values": {"formation_energy_eV_per_atom": -0.786, "energy_above_hull_meV_per_atom": 0, "cohesive_energy_eV_per_atom": 4.46, "band_gap_eV": 0.0, "states_at_fermi_level_per_eV_per_atom": 0.42, "unenhanced_sommerfeld_coefficient_mJ_per_K2_per_mol_of_atoms": 0.98, "density_g_per_cm3": 7.85, "volume_Å3_per_atom": 20.57, "magnetic_order": "none", "dimensions_of_bonding": 3, "is_polar": false, "nearest_neighbours_Å": {"Pd–P": 2.38, "Pd–Si": 2.44, "Ba–Pd": 3.29}, "neighbours": {"Ba": "12 Pd (3 at 3.29, 3 at 3.43 and 6 at 3.46 Å), 1 P at 3.54 Å, 3 Si at 3.87 Å and 3 Ba at 4.11 Å", "Pd": "1 P at 2.38 Å, 1 Si at 2.44 Å (P–Pd–Si 153°), 4 Pd (2 at 2.75 and 2 at 2.85 Å) and 4 Ba (1 at 3.29, 1 at 3.43 and 2 at 3.46 Å)", "Si": "6 Pd at 2.44 Å", "P": "6 Pd at 2.38 Å and 2 Ba at 3.54 Å [PPd₆Ba₂ cube]"}, "lowest_mixture_of_other_formulas": [{"formula": "BaPd3P", "space_group": "I4_1md", "share_of_atoms": 0.5, "formation_energy_eV_per_atom": -0.837, "structure_is_from": "OQMD"}, {"formula": "BaPd3Si", "space_group": "I4_1md", "share_of_atoms": 0.5, "formation_energy_eV_per_atom": -0.724, "structure_is_by_analogy": true}], "energy_above_that_mixture_meV_per_atom": -5}, "notes_on_the_results": {"notes": ["The formation energy is relative to bcc Ba, fcc Pd (ferromagnetic in r²SCAN, unlike the real metal; the moments lower that metal by about 10 meV per Pd atom), diamond Si and black P (measured enthalpies usually start from red P or else from white P, which lies higher).", "The relaxed crystal is itself among the listed phases, one from Alexandria.", "No lower state came from starting with parallel spins."]}, "run_times": {"relaxation_and_ground_state": ["The learned potential PET-MAD, first guess at the structure, which DFT may not use (10 atoms): 13 s on 4 vCPUs (AMD EPYC).", "r²SCAN single point, 5 runs (10 atoms): from 8 s (196 k-points, light settings) to 17 s (432 k-points) on 4 vCPUs (AMD EPYC), summing to 66 s.", "r²SCAN relaxation (10 atoms, 6×6×6 k-mesh, 6 steps): 11 s on 16 vCPUs (AMD EPYC).", "r²SCAN single point with band energies (10 atoms, 6×6×6 k-mesh, bands at 111 k-points): 11 s on 16 vCPUs (AMD EPYC).", "Together these used 11 vCPU-minutes."]}}